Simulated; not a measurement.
{"formula": "RbHgSb", "space_group": "P6_3/mmc", "property": "Bader charges", "method": {"name": "r²SCAN+rVV10, with Bader's analysis of the density", "program": "our DFT code", "known_error": "In our tests on over 100 crystals, our DFT code's and VASP's mean charges of an element differed by 0.01 e in the median, and by about 0.3 e at most, in perchlorates, where our DFT code's match a calculation with all the electrons."}, "notes": ["A Bader charge is not an oxidation state: in a salt it's usually smaller, and in an alloy it also counts how the atoms share the space.", "Our own script averages the atoms' charges, and gives any maximum of the density on a bond between two like atoms of a non-metal or metalloid to those atoms.", "Electrons between the atoms, as in an electride, count as an atom's unless the density has a maximum there.", "The values leave out spin–orbit coupling.", "The remaining notes are on the crystal's structure and ground state.", "The ground state's two gaps alone don't show whether spin–orbit coupling has inverted the bands."], "caution": "The crystal's structure or ground state is in some doubt; see the notes after the results.", "values": {"mean_charges_e": {"Rb": 0.77, "Hg": -0.29, "Sb": -0.48}, "mean_basin_volumes_Å3": {"Rb": 29.8, "Hg": 34.8, "Sb": 43.6}}, "structure": {"cell": {"a": 4.839, "c": 10.67}, "sites": [["Rb", "2a", 0, 0, 0], ["Hg", "2c", "1/3", "2/3", 0.25], ["Sb", "2d", "1/3", "2/3", 0.75]], "relaxed_in": "r²SCAN+rVV10", "starting_structure": "a calculated one, made by putting other elements into a structure from the Materials Project or the Crystallography Open Database and relaxing it with the learned potential PET-OMat"}, "ground_state": {"method": "r²SCAN+rVV10", "program": "our DFT code", "energy_above_hull_meV_per_atom": 0, "magnetic_order": "none"}, "notes_on_the_results": {"notes": ["The remaining notes are on the crystal's structure and ground state.", "The ground state's bands, in r²SCAN+rVV10, touch or overlap only slightly, and that functional can close a real gap."]}, "run_times": {"this_property": ["Our DFT code, r²SCAN+rVV10 single point with Bader charges (6 atoms, 500 k-points): 20 s on 4 vCPUs (Intel Xeon)."]}}